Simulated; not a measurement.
{"formula": "Sr3CaRe2N6", "space_group": "P-3m1", "property": "orbital make-up of the electronic states", "method": {"name": "r²SCAN, with Löwdin's projections of the states", "program": "our DFT code", "known_error": "In our tests on 61 crystals, our DFT code and VASP agreed within 0.05 eV on a centre and 1 point on a share nine times in ten, but another choice of orbitals often changes a share by 10 to 60% of itself, and typically moves a centre by 0.1 eV, or by 0.3 for an early metal's d and 0.7 for a metal's p."}, "notes": ["Our DFT code projects the states on free atoms' orbitals, made orthogonal by Löwdin's method, and our own script averages over energy, so counts and shares are approximate.", "A shell's centre is the mean energy of the middle 80% of its filled states, over all its element's atoms, and its marks are the means around their 10% and 90% points. Its count includes its share of the bonds, so a formally empty shell has one too.", "What a shell has below the lowest energy that is counted, as in the 2s bands of N, O and F, is left out, so its count can be short.", "Energies are from the valence-band top, and states are counted down to −12 eV. A shell may have gaps between its marks, so its centre is a mean and needn't be a level. Weight in a distant band can pull a mark far out, and the centre too.", "The shares of the highest filled and the lowest empty state are means over any states that are degenerate with them. Those within 0.3 eV can differ, since a flatter band nearby can outweigh that state.", "The rest of the states lies in shells that aren't named, such as most elements' outer s, or in no orbital, as between the atoms. Most metals' empty p shells aren't projected on, so their neighbours' counts and shares take in part of that weight.", "The empty d shells of Sr and Ca are projected on for the shares, and not for the counts.", "The d shells of Sr and Ca are wide enough to take in part of the neighbours' states, so their weight in the filled states can be too high.", "These states are calculated without spin–orbit coupling, which would split Re 5d.", "The remaining notes are on the crystal's structure and ground state.", "The gap in r²SCAN is typically 20 to 30% too narrow, by our tests."], "values": {"filled_shells": {"Re 5d": {"electrons_per_atom": 4.7, "centre_eV": -3.52, "lower_mark_eV": -4.8, "upper_mark_eV": -0.8}, "N 2p": {"electrons_per_atom": 4.3, "centre_eV": -2.64, "lower_mark_eV": -4.5, "upper_mark_eV": -1.0}}, "shares_within_0.3_eV_of_the_valence_band_top_percent": {"Re 5d": 44, "N 2p": 24, "Sr 4d": 10, "the rest": 22}, "shares_within_0.3_eV_of_the_conduction_band_bottom_percent": {"Re 5d": 42, "N 2p": 29, "Sr 4d": 16, "Ca 3d": 6, "the rest": 5}, "shares_of_the_highest_filled_state_percent": {"Re 5d": 54, "N 2p": 18, "Sr 4d": 3, "the rest": 25}, "shares_of_the_lowest_empty_state_percent": {"Re 5d": 46, "N 2p": 26, "Ca 3d": 12, "Sr 4d": 4, "the rest": 11}}, "structure": {"cell": {"a": 6.176, "c": 6.874}, "sites": [["Sr", "1a", 0, 0, 0], ["Sr", "2d", "1/3", "2/3", 0.2826], ["Ca", "1b", 0, 0, 0.5], ["Re", "2d", "1/3", "2/3", 0.7695], ["N", "6i", 0.1693, 0.8307, 0.7287]], "relaxed_in": "r²SCAN", "starting_structure": "a calculated one from the Alexandria database"}, "ground_state": {"method": "r²SCAN", "program": "our DFT code", "energy_above_hull_meV_per_atom": 0, "magnetic_order": "none"}, "run_times": {"this_property": ["Our DFT code, r²SCAN single point with density of states, 2 runs (12 atoms, 100 k-points, 968-point k-mesh for the density of states): 19 to 25 s each on 16 vCPUs (Intel Xeon).", "Of these, the runs added for the analysis of the shells (methods run: r²SCAN) used 6.7 vCPU-minutes.", "Of these, the runs added for the analysis of the band edges (methods run: r²SCAN) used 5.1 vCPU-minutes.", "A calculation may also rest on runs that weren't added for it."]}}